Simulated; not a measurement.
{"formula": "MnB", "space_group": "Cmcm", "property": "optical response and colour of a metal", "method": {"name": "r²SCAN", "program": "dft", "known_error": "In our tests on 21 metals, its reflectance near 633 nm missed the measured one by 4 percentage points in the median, but by 19 to 28 in copper, TiN and AuAl₂, and in an earlier test by 38 in VN."}, "notes": ["The spectrum is that of independent particles, without local fields or spin–orbit coupling. The free electrons' damping isn't calculated, but taken as 0.1 eV. The transitions between bands are smeared by 0.1 eV, and their lifetimes, which would smooth peaks and dips, are left out.", "A reflectance is a flat surface's at normal incidence, and the colour is that of its mirror reflection in daylight. They and ε are means over polarisations. The film is free-standing and has that mean ε, and the sunlight is AM1.5G. The sphere is far smaller than the wavelength, and a value for a range is a mean over photon energy.", "These are the figures of the magnetic order that is given, and can change much with that order. The plasma energy and colour can be far off if the moments are false.", "The lowest plasmon is taken as the first energy at which ε₁ rises through zero with an ε₂ under 2, or under 5 if that zero is sharp. The strongest peak of energy loss can lie far higher. Over 8 eV ε₁ often grazes zero, so the plasmon can be many eV wide, and another zero could have counted. Its energy hasn't been tested against measurement.", "The remaining notes are on the crystal's structure and ground state.", "r²SCAN can give a metal moments that are too large, or that the real one lacks, and can choose the wrong order."], "structure": {"cell": {"a": 2.972, "b": 7.625, "c": 2.945}, "sites": [["Mn", "4c", 0, 0.1441, 0.25], ["B", "4c", 0, 0.4316, 0.25]], "relaxed_in": "r²SCAN", "starting_structure": "a calculated one from the Materials Cloud three-dimensional crystals database, as copied in the data set Massive Atomic Diversity"}, "values": {"unscreened_plasma_energy_of_free_electrons_eV": 3.71, "least_unscreened_plasma_energy_over_polarisations_eV": 3.19, "polarisation_of_plasmon_and_onset": "along c", "lowest_plasmon_eV": 10.33, "interband_onset_eV": null, "reflectance_percent": {"450 nm": 48, "550 nm": 53, "633 nm": 52, "650 nm": 53}, "permittivity_at_633_nm": {"ε1": 2.7, "ε2": 22}, "interband_ε2": {"0.5 eV": 51, "0.75 eV": 38, "1 eV": 33, "1.25 eV": 30, "1.5 eV": 26, "2 eV": 21, "3 eV": 16, "5 eV": 9.6}, "colour_CIELAB": {"L*": 77, "a*": -2, "b*": 3, "C*": 4}, "sunlight_absorbed_by_an_opaque_piece_percent": 44, "daylight_through_a_10_nm_film_percent": 22, "width_of_hyperbolic_range_eV": 0.0, "absorption_of_a_small_sphere_in_water_um2_per_um3": {"400 to 700 nm": 13, "700 to 1350 nm": 5.2}, "mean_interband_ε2_from_800_to_2500_nm": 34}, "ground_state": {"method": "r²SCAN", "program": "dft", "energy_above_hull_meV_per_atom": 11, "magnetic_order": "ferromagnetic"}, "notes_on_the_results": {"notes": ["The free electrons' plasma energy is 3.71 eV (3.9 along a, 3.2 along b and 4.0 along c). The plasmon is given for light polarised along c, where the crystal conducts best. That polarisation's ε₁ first rises through zero at 1.25 eV, but with an ε₂ of 21 that is too damped to count as a plasmon. The lowest zero that is sharp, or has little loss, is the plasmon at 10.33 eV.", "Up to 8 eV, the mean ε₂ of the transitions between bands has a local peak of 8.5 at 7.6 eV. For light polarised along c, the ε₂ of the transitions between bands is already over 1 at 0.3 eV, the lowest energy that is looked at, so no onset is given. A clear window, in which it stays under 1 just above the plasmon, is looked for only where the plasmon lies under 5 eV.", "At 633 nm, by axis, ε is 4.2 + 28i along a, −2.5 + 23i along b and 6.3 + 14i along c. Depending on the polarisation, it reflects 57% along a, 58% along b and 42% along c, a contrast of 16 points.", "The absorption of a small sphere of it in water has no strong, clear peak between 0.5 and 5 eV, but rises to 50 μm² per μm³ by 5 eV. The sphere's plasmon needs ε₁ near −3.5 and a small ε₂.", "From 2.90 eV to 5.29 eV, ε₁ is negative for one polarisation and positive for another, and that is the widest of several such stretches. But to count as hyperbolic it has to be larger in size than ε₂ in both, and no such range is 0.05 eV wide. Within that stretch it comes nearest at 3.80 eV, where ε is −2.7 + 12i along a, 3.9 + 10i along b and 1.8 + 11i along c.", "The remaining notes are on the crystal's structure and ground state.", "The crystal lies 11 meV per atom above another structure of this formula, a measured one (COD 4003013) in space group Pnma."]}, "run_times": {"this_property": ["r²SCAN single point with independent-particle optics (4 atoms, 6,336 k-points, 23 empty bands, spin-polarised): 1.8 min on 16 vCPUs (AMD EPYC)."]}}